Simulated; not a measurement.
{"title": "H₂O breaking the Si–Si back bond of (*Si)₃Si(OH), with NH₃ as the proton's relay, on Si(111), with one H on each top Si atom", "sort": "cleavage of a back bond", "process": "chemical etching, by neutral molecules or atoms in a vacuum, with no ions, light or solvent", "equation": "(*Si)₃Si(OH) + H₂O(g) + NH₃(g) → (*Si)₂Si(OH)₂ + *SiH + NH₃(g)", "notation": "A star marks an atom that is bound to the rest of the solid, a dot a dangling bond, and (g) one molecule or atom in the gas.", "surface": "Si(111), with one H on each top Si atom. On the reacting Si atom, OH took the place of H.", "molecules": ["H₂O, water", "NH₃, ammonia"], "series": [{"series": "A molecule breaks one of a surface atom's bonds (the etchant: H₂O; the surface: Si(111), with one H on each top Si atom; the site: 1; the bond: to *Si (a back bond); the atom's end groups: (OH); the atom's bonds to the solid: 3)", "what_changes": "the proton's relay", "here": "NH₃"}, {"series": "A molecule breaks one of a surface atom's bonds (the etchant: H₂O; the proton's relay: NH₃; the atom's end groups: (OH); the atom's bonds to the solid: 3; the kind of bond: one to the solid)", "what_changes": "the surface and its site, and where an atom has unlike bonds the one that breaks", "here": "Si(111), with one H on each top Si atom; site 1; (*Si)₃Si(OH); bond to *Si (a back bond)"}, {"series": "A molecule breaks one of a surface atom's bonds (the etchant: H₂O; the proton's relay: NH₃; the surface: Si(111), with one H on each top Si atom; the site: 1; the atom's end groups at first: (OH); the kind of bond: one to the solid; the earlier steps' gas: H₂O)", "what_changes": "the number of earlier steps on that atom", "here": "0, (*Si)₃Si(OH), bond to *Si (a back bond)"}], "method": {"slab": "The slab was cut from the bulk crystal, with 3 bilayers and an H-capped back. The lowest bilayer and its H are held. For this record DFT relaxed all but the 27 held atoms of the slab's 73 (Si₅₄H₁₈O), in a periodic cell of 11.53 by 11.53 Å at 120° (1.15 nm²) that is 27.5 Å high. The cell's sides and the held atoms' places were set beforehand, with our DFT code, another plane-wave PAW code.", "dft": "Plane-wave PAW DFT in VASP 6.6.1, with a cutoff of 500 eV, a 2×2 mesh of k-points shifted from Γ by 0.5 and 0.5 of a step, Gaussian smearing of 0.01 eV and a dipole correction. Each gas is one molecule in a box, at the same cutoff. The PAW datasets are VASP's H_GW, N_GW_new, O_GW_new and Si, whose projectors are applied in real space on slabs. Structures were converged on r²SCAN+rVV10's own forces, to 0.03 eV/Å unless a doubt says otherwise, by our optimiser, in which a learned potential only chooses the next point. Each energy is then a single point from a fresh start, with its total moment held at a whole number. Where a closed shell on a slab had orbitals that polarise easily, or a narrow gap, a start with opposed moments was tried too, and a triplet if that won, if the gap was narrow or, in r²SCAN+rVV10, if one atom had filled and empty levels close together. A molecule with a small gap was tried at other total moments. Other methods began from r²SCAN+rVV10's moments, and on a slab kept an open shell's total. The lowest state is given, and that search can miss a lower one. The values in HSE06-D3(BJ), rev-vdW-DF2 and RPBE are such single points on r²SCAN+rVV10's structures, and not those methods' own minima or saddles. RPBE has no dispersion term, so can put a state that dispersion binds, as it does a large adsorbed molecule, far too high. Short launches in RPBE start each run, seed its spins, and print the charges of r²SCAN+rVV10's orbitals, which they then hold still. Their energies and forces, of which VASP can warn, aren't used. HSE06's exact exchange is on VASP's coarser grid (PRECFOCK = Fast), which by an estimate puts about 1% of such cases off by 0.02 to 0.05 eV, or over 10% of a small value.", "search": "Paths were searched with the potential PET-MAD (PET-MAD-S 1.6, learned from r²SCAN without spin), with D3(BJ) added. From 3 choices of reacting atoms it relaxed 288 poses with the bonds half made, tried to climb from 6 of them to saddles, and drove the bonds from 30 other starts, and found 3 paths, repeats included. 3 of the lowest paths were then tried in DFT. The record gives one that runs downhill from the gas if there is one, and otherwise the lowest, preferring those without side reactions. Each saddle has a negative curvature in DFT, and was followed down on both sides. A lower path, or another reaction altogether, may exist. Any barrier between the gas and the path's start wasn't searched for in DFT. Beside those counts, a second search from 26 new starts, with another learned potential, offered DFT no further path. The lowest product was also sought by a second search, from new starts. Adsorbed forms were then sought again, by 236 relaxations on PET-MAD, this time also keeping those in which a proton passes to a base. DFT relaxed none of the new forms.", "clusters": "A value “on a cluster” is the slab's in HSE06-D3(BJ), plus the named method's less HSE06-D3(BJ)'s on H21NO2Si7, which is cut from each structure around the reacting atoms, with H on its 13 cut bonds. A gas is its own cluster. Those runs are PySCF's, all-electron and scalar-relativistic (X2C), with density fitting and no counterpoise correction. The functionals are in x2c-TZVPPall with added diffuse functions, and the VV10 and rVV10 terms are evaluated on densities that were converged without them. CCSD(T) is on restricted Hartree–Fock orbitals in x2c-TZVPPall, with a frozen core, and without the empty natural orbitals that MP2 and HSE06 hardly fill. MP2 adds those orbitals and the step to x2c-QZVPPall with diffuse functions, without extrapolating. Whatever the cluster leaves out, such as most of a molecule's binding by dispersion, stays the hybrid's. As a test of the cut, the change from r²SCAN+rVV10 to HSE06-D3(BJ) in the reaction energy differs by 0.02 eV between cluster and slab, or 12% of that value. In six steps of deposition, ωB97M-V's values on a cluster lay a mean 0.07 eV (6%) from its values on the whole slab in our DFT code, mostly binding more, and 0.19 eV (25%) for one adsorption.", "zero_point_terms": "They are harmonic, from the vibrations of 18 atoms at and around the reacting bonds, with all the others held. DFT's are from central differences of 0.03 Å, which soften the turning of an X–H, so that a free H₂'s or HF's reads up to about 200i cm⁻¹. "}, "known_errors": ["Where 17 saddles from the same search were set against experiments, mostly for small molecules on silicon and metals, r²SCAN+rVV10's energy from the gas was off by 0.38 eV on average (70% of their mean size), and too low in 16. Against seven measured activation energies of eliminations from silanes, halodisilanes and germanes in the gas, r²SCAN+rVV10 with zero-point terms was off by 0.18 eV on average (8%), and missed our mark on the changes between like reactions (0.28 eV off, or about 100% of their mean size). On those molecules ωB97M-V (7%) and CCSD(T) (5%) met our marks. The highest step of one atom's removal didn't predict the measured activation energies of eight whole etches of Si and SiO₂, and missed our mark. Three of those, all by halogens or their atoms, had a stage for which no path to a stable product was found, and the other five were off by 0.8 eV on average (about 80%). These checks, and any counts of repeated searches, are from calculations in our DFT code, another code. The quickest 26 of 28 steps that were searched afresh in both codes had the same sort of outcome, though in one a search found only a part of the path. Their r²SCAN+rVV10 barriers and other energies differed by a mean 0.018 eV (under 2%), and by at most 0.05 eV but for two reaction energies (0.13 and 0.28 eV), whose searches probably found different products. The other 2 weren't compared.", "In a random 44 steps with a whole barrier, a harder search from another seed moved that by a mean 0.04 eV (3%), and lowered no highest saddle by over 0.05 eV, but in two it found only a barrier 0.3 or 0.5 eV (5 or 48%) higher. Of eight with a partial or stray path, it lowered one by 1.05 eV (75% of those barriers' mean). Of 11 with no barrier, it gave a saddle in one. ", "Energies are electronic ones, extrapolated to no smearing, with no zero-point, thermal or entropy terms and no spin–orbit coupling. They hold for this slab and coverage, and the slab's size wasn't varied for this case.", "A lower adsorbed form may still lie nearby. "], "doubts": ["Some of these results are doubtful; see the notes after them."], "reacting_bonds": {"mechanism_searched": "The reacting Si atom gains OH, and the Si atom from which it parts gains H. The proton goes by way of NH₃, which takes it and gives up one of its own.", "site_and_mechanism": "by a relay", "bonds_to_form": ["Si46–O74", "N77–H75", "Si37–H78"], "bonds_to_break": ["O74–H75", "N77–H78", "Si46–Si37"]}, "outcome": "One saddle was found on the path.", "values": [{"quantity": "barrier, for a part of the step", "definition": "The energy of the saddle less that of the adsorbed complex. The path itself starts 0.39 eV above the latter, and no barrier between those two was calculated.", "eV": {"r²SCAN+rVV10": 2.07, "CCSD(T) on a cluster": 2.4, "HSE06-D3(BJ)": 2.3, "rev-vdW-DF2": 2.05, "RPBE": 2.69, "ωB97M-V on a cluster": 2.28}, "agreement": "The slab's 3 methods with dispersion span 0.25 eV, or 12% of r²SCAN+rVV10's value.", "zero_point_term_to_add_eV": {"r²SCAN+rVV10": -0.09}}, {"quantity": "saddle's energy from the gas, for a part of the step", "definition": "The energy of the saddle less that of the reactants apart. It's negative where the saddle lies below the gas's level.", "eV": {"r²SCAN+rVV10": 1.07, "CCSD(T) on a cluster": 1.53, "HSE06-D3(BJ)": 1.32, "rev-vdW-DF2": 1.08, "RPBE": 2.21, "ωB97M-V on a cluster": 1.39}, "agreement": "The slab's 3 methods with dispersion agree on the sign, and span 0.25 eV, or 23% of r²SCAN+rVV10's value. RPBE, without dispersion, has the same sign as r²SCAN+rVV10.", "zero_point_term_to_add_eV": {"r²SCAN+rVV10": 0.09}}, {"quantity": "reverse barrier, for a part of the step", "definition": "The energy of the saddle less that of the path's end.", "eV": {"r²SCAN+rVV10": 1.47, "CCSD(T) on a cluster": 1.82, "HSE06-D3(BJ)": 1.55, "rev-vdW-DF2": 1.36, "RPBE": 1.75, "ωB97M-V on a cluster": 1.8}, "agreement": "The slab's 3 methods with dispersion span 0.19 eV, or 13% of r²SCAN+rVV10's value.", "zero_point_term_to_add_eV": {"r²SCAN+rVV10": 0.0}}, {"quantity": "adsorption energy", "definition": "The energy of the adsorbed complex less that of the reactants apart. It's negative where the gas binds, before it reacts. Only places near the reacting sites were searched.", "eV": {"r²SCAN+rVV10": -1.0, "CCSD(T) on a cluster": -0.87, "HSE06-D3(BJ)": -0.97, "rev-vdW-DF2": -0.97, "RPBE": -0.48, "ωB97M-V on a cluster": -0.89}, "agreement": "The slab's 3 methods with dispersion agree on the sign, and span 0.03 eV, or 3% of r²SCAN+rVV10's value. RPBE, without dispersion, has the same sign as r²SCAN+rVV10.", "zero_point_term_to_add_eV": {"r²SCAN+rVV10": 0.18}}, {"quantity": "reaction energy", "definition": "The energy of the products apart less that of the reactants apart. It's negative where the step releases energy. The surface after was relaxed from this path's end, and may not be in its lowest form.", "eV": {"r²SCAN+rVV10": -0.19, "CCSD(T) on a cluster": -0.13, "HSE06-D3(BJ)": -0.03, "rev-vdW-DF2": -0.1, "RPBE": 0.46, "ωB97M-V on a cluster": -0.23}, "agreement": "The slab's 3 methods with dispersion agree on the sign, and span 0.16 eV, or 84% of r²SCAN+rVV10's value. RPBE, without dispersion, has the opposite sign to r²SCAN+rVV10.", "zero_point_term_to_add_eV": {"r²SCAN+rVV10": 0.03}}, {"quantity": "reaction energy before anything leaves", "definition": "The energy of the path's end less that of the reactants apart.", "eV": {"r²SCAN+rVV10": -0.4, "CCSD(T) on a cluster": -0.28, "HSE06-D3(BJ)": -0.23, "rev-vdW-DF2": -0.28, "RPBE": 0.46, "ωB97M-V on a cluster": -0.41}, "agreement": "The slab's 3 methods with dispersion agree on the sign, and span 0.17 eV, or 42% of r²SCAN+rVV10's value. RPBE, without dispersion, has the opposite sign to r²SCAN+rVV10.", "zero_point_term_to_add_eV": {"r²SCAN+rVV10": 0.09}}, {"quantity": "desorption energy of what leaves", "definition": "The energy of the products apart less that of the path's end. It includes the surface's relaxation afterwards, and no barrier to it was searched for.", "eV": {"r²SCAN+rVV10": 0.21, "CCSD(T) on a cluster": 0.16, "HSE06-D3(BJ)": 0.2, "rev-vdW-DF2": 0.19, "RPBE": 0.0, "ωB97M-V on a cluster": 0.18}, "agreement": "The slab's 3 methods with dispersion agree on the sign, and span 0.02 eV, or 10% of r²SCAN+rVV10's value.", "zero_point_term_to_add_eV": {"r²SCAN+rVV10": -0.06}}], "notes": ["Where two minima follow each other on the path, the saddle between them wasn't located. They can differ in conformation or in bonding.", "A separate search over sites and conformers found no product of this equation alone that lies more than 0.05 eV below this path's.", "No rate is given, since the barrier or the vibrations that were calculated don't support one."], "states": {"about": "All of these are r²SCAN+rVV10's, unless a key names another method. An atom's number is its place in the cell, and a bonded neighbour is any atom within about 1.3 times the sum of the covalent radii, which at a saddle can be a mere contact. Energies count from the surface before the step, with any arriving gas far away. An imaginary wavenumber is from DFT's curvature along a direction that the optimiser's model gave, so its size is roughly a lower limit. Stiff vibrations are the harmonic ones above 1300 cm⁻¹, of the atoms around the reacting bonds alone. A slab's gap and edges are those of the whole thin slab at its k-points, surface states and underside included, so they aren't the material's own. Those points omit Γ, so they can overstate even the slab's gap, and serve only to compare states. Where a molecule has no bound empty level, its LUMO is a state of its box. The dipole is the whole cell's, and is positive where its positive end is on top. Bader's charges are left out where their basins were doubtful, and on a slab with covalent bonds between like atoms, where their signs can mislead. Hirshfeld's are on another scale, and are usually several times smaller. ", "in_order": [{"state": "the surface before the step", "is": "a minimum", "lengths_Å": {"Si46–Si37": 2.35}, "stiff_vibrations_per_cm": [2128, 2145, 3812], "bonded_neighbours_Å": {"Si37": "Si50 2.35, Si49 2.35, Si31 2.35, Si46 2.35", "Si46": "O72 1.66, Si45 2.34, Si37 2.35, Si43 2.35"}, "hirshfeld_charges_e": {"Si37": -0.01, "Si46": 0.16}, "gap_eV": {"r²SCAN+rVV10": 1.42, "HSE06-D3(BJ)": 1.84}, "band_edges_from_the_vacuum_eV": {"r²SCAN+rVV10": {"highest_filled": -4.98, "lowest_empty": -3.56}, "HSE06-D3(BJ)": {"highest_filled": -5.22, "lowest_empty": -3.37}}, "dipole_e_Å": 0.04}, {"state": "the first arriving gas", "is": "a molecule of H₂O", "lengths_Å": {"O74–H75": 0.96}, "stiff_vibrations_per_cm": [1629, 3778, 3882], "bonded_neighbours_Å": {"O74": "H75 0.96, H76 0.96", "H75": "O74 0.96"}, "hirshfeld_charges_e": {"O74": -0.31, "H75": 0.15}, "homo_lumo_gap_eV": {"r²SCAN+rVV10": 7.19, "HSE06-D3(BJ)": 7.95}}, {"state": "the second arriving gas", "is": "a molecule of NH₃", "lengths_Å": {"N77–H78": 1.01}, "stiff_vibrations_per_cm": [1663, 1665, 3449, 3570, 3574], "bonded_neighbours_Å": {"N77": "H79 1.01, H78 1.01, H80 1.01", "H78": "N77 1.01"}, "hirshfeld_charges_e": {"N77": -0.3, "H78": 0.1}, "homo_lumo_gap_eV": {"r²SCAN+rVV10": 6.21, "HSE06-D3(BJ)": 6.75}}, {"state": "the adsorbed complex", "is": "a minimum off the path, the lowest that was found with the gas whole, which may lie at another site", "energy_eV": -1.0, "lengths_Å": {"N77–H75": 1.78, "O74–H75": 1.0, "N77–H78": 1.02, "O74–H73": 1.64, "O74–O72": 2.64}, "bonded_neighbours_Å": {"O72": "H73 1.00, Si46 1.63", "H73": "O72 1.00", "O74": "H76 0.96, H75 1.00", "H75": "O74 1.00", "N77": "H80 1.01, H79 1.01, H78 1.02", "H78": "N77 1.02"}, "hirshfeld_charges_e": {"O72": -0.31, "H73": 0.1, "O74": -0.26, "H75": 0.1, "N77": -0.21, "H78": 0.1}, "gap_eV": {"r²SCAN+rVV10": 1.42, "HSE06-D3(BJ)": 1.84}, "dipole_e_Å": 0.19}, {"state": "the path's start", "is": "a minimum", "energy_eV": -0.6, "lengths_Å": {"Si46–O74": 4.03, "N77–H75": 1.95, "Si37–H78": 4.46, "O74–H75": 0.98, "N77–H78": 1.01, "Si46–Si37": 2.35}}, {"state": "intermediate 1", "is": "a minimum", "energy_eV": -0.04, "lengths_Å": {"Si46–O74": 1.75, "N77–H75": 1.01, "Si37–H78": 3.55, "O74–H75": 3.58, "N77–H78": 1.02, "Si46–Si37": 2.43}}, {"state": "the saddle", "is": "a saddle", "energy_eV": 1.07, "lengths_Å": {"Si46–O74": 1.72, "N77–H75": 1.01, "Si37–H78": 1.82, "O74–H75": 2.65, "N77–H78": 1.51, "Si46–Si37": 2.75}, "angles_deg": {"H75–O74–Si46": 96, "Si37–Si46–O74": 77, "O74–H75–N77": 85, "H78–N77–H75": 102, "N77–H78–Si37": 154, "Si46–Si37–H78": 46}, "imaginary_wavenumber_per_cm": 1147, "bonded_neighbours_Å": {"Si37": "H78 1.82, Si50 2.35, Si49 2.35, Si31 2.40, Si46 2.75", "Si46": "O72 1.70, O74 1.72, Si45 2.33, Si43 2.49, Si37 2.75", "O74": "H76 0.97, Si46 1.72", "H75": "N77 1.01", "N77": "H75 1.01, H80 1.01, H79 1.02", "H78": "Si37 1.82"}, "hirshfeld_charges_e": {"Si37": 0.03, "Si46": 0.22, "O74": -0.29, "H75": 0.14, "N77": -0.14, "H78": 0.01}, "gap_eV": {"r²SCAN+rVV10": 1.41, "HSE06-D3(BJ)": 1.83}, "dipole_e_Å": 0.39}, {"state": "the path's end", "is": "a minimum", "energy_eV": -0.4, "lengths_Å": {"Si46–O74": 1.65, "N77–H75": 1.01, "Si37–H78": 1.5, "O74–H75": 2.98, "N77–H78": 5.37, "Si46–Si37": 3.28}, "bonded_neighbours_Å": {"Si37": "H78 1.50, Si31 2.31, Si50 2.33, Si49 2.33", "Si46": "O74 1.65, O72 1.67, Si45 2.38, Si43 2.38", "O74": "H76 0.97, Si46 1.65", "H75": "N77 1.01", "N77": "H75 1.01, H80 1.01, H79 1.01", "H78": "Si37 1.50"}, "hirshfeld_charges_e": {"Si37": 0.07, "Si46": 0.29, "O74": -0.28, "H75": 0.11, "N77": -0.28, "H78": -0.09}, "gap_eV": {"r²SCAN+rVV10": 1.48, "HSE06-D3(BJ)": 1.91}, "dipole_e_Å": -0.1}, {"state": "the surface after the step", "is": "a minimum", "lengths_Å": {"Si46–O74": 1.66, "Si37–H78": 1.49, "Si46–Si37": 3.31}, "stiff_vibrations_per_cm": [2097, 2161, 2164, 3795, 3812], "bonded_neighbours_Å": {"Si37": "H78 1.49, Si31 2.31, Si50 2.32, Si49 2.33", "Si46": "O74 1.66, O72 1.66, Si45 2.38, Si43 2.38", "O74": "H76 0.96, Si46 1.66", "H78": "Si37 1.49"}, "hirshfeld_charges_e": {"Si37": 0.07, "Si46": 0.29, "O74": -0.27, "H78": -0.09}, "gap_eV": {"r²SCAN+rVV10": 1.48, "HSE06-D3(BJ)": 1.91}, "band_edges_from_the_vacuum_eV": {"r²SCAN+rVV10": {"highest_filled": -4.97, "lowest_empty": -3.49}, "HSE06-D3(BJ)": {"highest_filled": -5.24, "lowest_empty": -3.33}}, "dipole_e_Å": 0.07}, {"state": "the leaving gas", "is": "a molecule of NH₃", "lengths_Å": {"N77–H75": 1.01}, "stiff_vibrations_per_cm": [1662, 1666, 3451, 3572, 3574], "bonded_neighbours_Å": {"H75": "N77 1.01", "N77": "H80 1.01, H75 1.01, H79 1.01"}, "hirshfeld_charges_e": {"H75": 0.1, "N77": -0.3}, "homo_lumo_gap_eV": {"r²SCAN+rVV10": 6.21, "HSE06-D3(BJ)": 6.75}}]}, "structures": {"about": "Positions in Å of the reacting groups and the atoms that hold them, with the vacuum along +z. The minima and saddles are r²SCAN+rVV10's. The slab is periodic in its plane, so two bonded atoms may be printed a cell apart.", "the path's start": "Si31 5.77 5.54 11.42; Si37 5.78 5.55 13.78; Si43 1.92 5.55 13.73; Si45 3.85 2.22 13.76; Si46 3.84 4.45 14.52; Si49 7.71 4.44 14.54; Si50 5.77 7.77 14.52; O72 3.85 4.51 16.20; O74 6.07 3.04 17.57; H75 6.35 3.91 17.93; H76 5.26 3.29 17.10; N77 6.39 5.82 18.32; H78 7.14 6.39 17.95; H79 5.55 6.06 17.80; H80 6.25 6.11 19.28", "the saddle": "Si31 5.71 5.55 11.50; Si37 5.73 5.61 13.90; Si43 2.03 5.46 13.82; Si45 3.87 2.17 13.72; Si46 3.73 4.10 15.03; Si49 7.67 4.47 14.57; Si50 5.87 7.88 14.45; O72 2.68 3.90 16.36; O74 5.07 3.79 16.06; H75 5.09 6.20 17.19; H76 4.81 3.19 16.78; N77 4.23 6.34 16.68; H78 4.59 5.86 15.29; H79 3.50 5.72 17.05; H80 3.94 7.31 16.73", "the path's end": "Si31 5.84 5.59 11.30; Si37 5.81 5.57 13.60; Si43 1.86 5.50 13.87; Si45 3.77 2.18 13.87; Si46 3.31 4.13 15.17; Si49 7.61 4.40 14.50; Si50 5.70 7.71 14.50; O72 2.43 3.65 16.51; O74 4.57 4.83 15.97; H75 3.78 6.21 18.50; H76 4.41 4.92 16.93; N77 3.70 5.30 18.94; H78 4.52 4.82 13.66; H79 3.11 4.68 18.40; H80 4.62 4.90 19.08"}, "notes_on_the_results": {"doubts": ["O74–H75 parted between the path's start and intermediate 1, where no saddle was located, so the saddles given are those of other parts of the step.", "Intermediate 1 lies 0.56 eV above the path's start. No path up to it was converged, so a higher saddle may lie there."]}, "run_times": ["relaxations with the learned potential PET-MAD and D3(BJ) (73 atoms): 47 s on 8 vCPUs (AMD EPYC).", "search for the step's paths with the learned potential PET-MAD and D3(BJ), 2 runs (80 atoms): 5,000 to 6,044 s each on 16 vCPUs (AMD EPYC).", "starts for a second search with the learned potential PET-MAD and D3(BJ), 2 runs (80 atoms): 163 to 165 s each on 8 vCPUs (AMD EPYC).", "searches for saddles and their ends with a learned potential, and not DFT, 2 runs (80 atoms): 206 to 360 s each on one shared H100.", "single points on a second search's paths with the learned potential PET-MAD and D3(BJ) (80 atoms): 82 s on 4 vCPUs (AMD EPYC).", "search for the lowest product with the learned potential PET-MAD and D3(BJ), 2 runs (76 to 80 atoms): 329 to 335 s each on 16 vCPUs (AMD EPYC).", "first guesses at the step's saddles with the learned potential PET-MAD and D3(BJ) (76 atoms): 257 s on 16 vCPUs (AMD EPYC).", "relaxations with a learned potential, and not DFT (76 atoms): 57 s on one shared H100.", "checks of the proposed structures with the learned potential PET-MAD and D3(BJ) (76 atoms): 24 s on 8 vCPUs (AMD EPYC).", "search for adsorbed complexes with the learned potential PET-MAD and D3(BJ), 2 runs (80 atoms): 386 to 543 s each on 16 vCPUs (AMD EPYC, Intel Xeon).", "single points of a molecule or a capped cluster in HSE06-D3(BJ), ωB97M-V, r²SCAN+rVV10, in a triple-zeta basis, in PySCF, 5 runs (3 to 27 atoms): 11 to 266 s each on 8 vCPUs (AMD EPYC).", "CCSD(T) of a molecule or a capped cluster in a triple-zeta basis, with MP2 in a quadruple-zeta one, in PySCF, 2 runs (24 to 27 atoms): 597 to 1,272 s each on 16 vCPUs (AMD EPYC).", "CCSD(T) of a molecule or a capped cluster in a triple-zeta basis, with MP2 in a quadruple-zeta one, in PySCF, 3 runs (3 to 4 atoms): 6 to 10 s each on 8 vCPUs (AMD EPYC).", "single points of a molecule or a capped cluster in HSE06-D3(BJ), ωB97M-V, r²SCAN+rVV10, in a triple-zeta basis, in PySCF, 3 runs (31 atoms): 203 to 341 s each on 16 vCPUs (AMD EPYC, Intel Xeon).", "CCSD(T) of a molecule or a capped cluster in a triple-zeta basis, with MP2 in a quadruple-zeta one, in PySCF, in which at least one calculation stopped for want of memory, 3 runs (31 atoms): 118 to 123 s each on 16 vCPUs (Intel Xeon).", "CCSD(T) of a molecule or a capped cluster in a triple-zeta basis, with MP2 in a quadruple-zeta one, in PySCF, 3 runs (31 atoms): 1,397 to 1,556 s each on 32 vCPUs (Intel Xeon)."]}